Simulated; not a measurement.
{"formula": "TcHICl6", "space_group": "P1", "property": "Bader charges", "method": {"name": "r²SCAN+rVV10, with Bader's analysis of the density", "program": "our DFT code", "known_error": "In our tests on over 100 crystals, our DFT code's and VASP's mean charges of an element differed by 0.01 e in the median, and by about 0.3 e at most, in perchlorates, where our DFT code's match a calculation with all the electrons."}, "notes": ["Sites are numbered by element in the order of the structure's list, and are given only where an element's atoms differ by 0.05 e or more.", "A Bader charge is not an oxidation state: in a salt it's usually smaller, and in an alloy it also counts how the atoms share the space.", "Our own script averages the atoms' charges, and gives any maximum of the density on a bond between two like atoms of a non-metal or metalloid to those atoms.", "The values leave out spin–orbit coupling.", "The remaining notes are on the crystal's structure and ground state.", "Without a U, the gap in r²SCAN+rVV10 of a compound with moments on an open d shell can be several times too narrow.", "r²SCAN+rVV10 can choose the wrong magnetic order, or give one to a crystal that really has none."], "values": {"mean_charges_e": {"Tc": 1.68, "H": 0.42, "I": 0.4, "Cl": -0.42}, "charges_of_unlike_sites_e": {"Cl1": -0.42, "Cl2": -0.43, "Cl3": -0.43, "Cl4": -0.37, "Cl5": -0.42, "Cl6": -0.42}, "mean_basin_volumes_Å3": {"Tc": 12.5, "H": 2.6, "I": 44.6, "Cl": 28.3}}, "structure": {"cell": {"a": 6.127, "b": 6.145, "c": 7.658, "alpha": 87.74, "beta": 84.48, "gamma": 59.97}, "sites": [["Tc", "1a", 0, 0, 0], ["H", "1a", 0.4982, 0.0185, 0.0273], ["I", "1a", 0.829, 0.3233, 0.5044], ["Cl", "1a", 0.0195, 0.7139, 0.8127], ["Cl", "1a", 0.2452, 0.7205, 0.1974], ["Cl", "1a", 0.336, 0.0162, 0.8433], ["Cl", "1a", 0.6249, 0.0199, 0.1694], ["Cl", "1a", 0.6918, 0.341, 0.8318], ["Cl", "1a", 0.9462, 0.3474, 0.1772]], "relaxed_in": "r²SCAN+rVV10", "starting_structure": "a calculated one from the Alexandria database"}, "ground_state": {"method": "r²SCAN+rVV10", "program": "our DFT code", "energy_above_hull_meV_per_atom": 35, "magnetic_order": "antiferromagnetic"}, "notes_on_the_results": {"notes": ["The basins leave out 8% of the cell, where the density is under 0.001 electrons per bohr³."]}, "run_times": {"this_property": ["Our DFT code, r²SCAN+rVV10 single point with Bader charges (18 atoms, 84 k-points, spin-polarised): 63 s on 16 vCPUs (Intel Xeon)."]}}